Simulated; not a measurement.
{"formula": "ZrP", "space_group": "Fm-3m", "property": "orbital make-up of the electronic states", "method": {"name": "r²SCAN, with Löwdin's projections of the states", "program": "our DFT code", "known_error": "In our tests on 61 crystals, our DFT code and VASP agreed within 0.05 eV on a centre and 1 point on a share nine times in ten, but another choice of orbitals often changes a share by 10 to 60% of itself, and typically moves a centre by 0.1 eV, or by 0.3 for an early metal's d and 0.7 for a metal's p."}, "notes": ["Our DFT code projects the states on free atoms' orbitals, made orthogonal by Löwdin's method, and our own script averages over energy, so counts and shares are approximate.", "A shell's centre is the mean energy of the middle 80% of its filled states, over all its element's atoms, and its marks are the means around their 10% and 90% points. Its count includes its share of the bonds, so a formally empty shell has one too.", "Energies are from the Fermi level, and states are counted down to −17 eV. A shell may have gaps between its marks, so its centre is a mean and needn't be a level. Weight in a distant band can pull a mark far out, and the centre too.", "Densities of states are of both spins, and are converged to about 5%, except beside narrow peaks and in dips. Those at the Fermi level are averaged over about 0.1 eV, so beside a steep edge they take in its tail.", "The rest of the states lies in shells that aren't named, such as most elements' outer s, or in no orbital, as between the atoms. Most metals' empty p shells aren't projected on, so their neighbours' counts and shares take in part of that weight.", "The remaining notes are on the crystal's structure and ground state.", "A real form can lie above another if it is made at high pressure or temperature. DFT can also misrank two forms, as r²SCAN puts rutile above anatase, and hcp Co above bcc."], "caution": "The crystal's structure or ground state is in some doubt; see the notes after the results.", "values": {"filled_shells": {"Zr 4d": {"electrons_per_atom": 3.1, "centre_eV": -3.6, "lower_mark_eV": null, "upper_mark_eV": -0.5}, "P 3p": {"electrons_per_atom": 3.8, "centre_eV": -4.19, "lower_mark_eV": -5.7, "upper_mark_eV": -2.4}}, "states_at_the_fermi_level_per_eV_per_atom": 0.45, "mean_states_per_eV_per_atom_in_ranges_from_the_fermi_level": {"−1.5 to 0 eV": 0.3, "−0.3 to 0 eV": 0.42, "0 to 0.3 eV": 0.49, "0 to 1.5 eV": 0.66}, "shares_at_the_fermi_level_percent": {"Zr 4d": 80, "P 3p": 13, "the rest": 7}, "states_at_the_fermi_level_per_eV_per_atom_of_its_element": {"Zr 4d": 0.73, "P 3p": 0.12}}, "structure": {"cell": {"a": 5.292}, "sites": [["Zr", "4a", 0, 0, 0], ["P", "4b", 0.5, 0.5, 0.5]], "relaxed_in": "r²SCAN", "starting_structure": "a calculated one from the Materials Project"}, "ground_state": {"method": "r²SCAN", "program": "our DFT code", "energy_above_hull_meV_per_atom": 44, "magnetic_order": "none"}, "notes_on_the_results": {"notes": ["Part of Zr 4d lies far down, among the s bands, which pull its lower mark down to −8.6 eV, so that isn't given as a value.", "Within 1.5 eV of the Fermi level the density of states, per eV and atom and averaged over about 0.1 eV, is highest (0.90) at the upper end of that range. Within 1.5 eV of the Fermi level it is lowest (0.15) at the lower end of that range.", "The remaining notes are on the crystal's structure and ground state.", "The crystal lies 44 meV per atom above another structure of this formula, one from the Materials Project in space group P6_3/mmc."]}, "run_times": {"this_property": ["Our DFT code, r²SCAN single point with density of states (2 atoms, 12×12×12 k-mesh, 21×21×21 k-mesh for the density of states): 4 s on 4 vCPUs (AMD EPYC)."]}}